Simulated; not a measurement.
{"title": "H₂O₂ breaking the Ge–Ge back bond of (*Ge)₂(*SiH)GeH, on Si₀.₅Ge₀.₅(100)-(2×1), with one H on each dimer atom", "sort": "cleavage of a back bond", "process": "chemical etching, by neutral molecules or atoms in a vacuum, with no ions, light or solvent", "equation": "(*Ge)₂(*SiH)GeH + H₂O₂(g) → (*Ge)(*SiH)GeH(OH) + *Ge(OH)", "notation": "A star marks an atom that is bound to the rest of the solid, a dot a dangling bond, and (g) one molecule or atom in the gas.", "surface": "Si₀.₅Ge₀.₅(100)-(2×1), with one H on each dimer atom.", "molecules": ["H₂O₂, hydrogen peroxide"], "series": [{"series": "A molecule breaks one of a surface atom's bonds (the proton's relay: none; the surface: Si₀.₅Ge₀.₅(100)-(2×1), with one H on each dimer atom; the site: 1; the bond: to *Ge (a back bond); the atom's end groups: H; the atom's bonds to the solid: 3)", "what_changes": "the etchant", "here": "H₂O₂"}, {"series": "A molecule breaks one of a surface atom's bonds (the etchant: H₂O₂; the proton's relay: none; the surface: Si₀.₅Ge₀.₅(100)-(2×1), with one H on each dimer atom; the site: 1; the atom's end groups: H; the atom's bonds to the solid: 3; the kind of bond: one to the solid)", "what_changes": "the bond", "here": "to *Ge (a back bond)"}, {"series": "A molecule breaks one of a surface atom's bonds (the etchant: H₂O₂; the proton's relay: none; the atom's end groups: H; the atom's bonds to the solid: 3; the kind of bond: one to the solid)", "what_changes": "the surface and its site, and where an atom has unlike bonds the one that breaks", "here": "Si₀.₅Ge₀.₅(100)-(2×1), with one H on each dimer atom; site 1; (*Ge)₂(*SiH)GeH; bond to *Ge (a back bond)"}], "method": {"slab": "The slab was cut from the bulk crystal, with 7 atomic layers and an H-capped back. The lowest 2 layers and their H are held. For this record DFT relaxed all but the 32 held atoms of the slab's 80 (Ge₂₈Si₂₈H₂₄), in a periodic cell of 11.07 by 11.07 Å at 90° (1.22 nm²) that is 25 Å high.", "dft": "Plane-wave PAW DFT, with a cutoff of 540 eV (around which the plane waves fade out), a 2×2 mesh of k-points shifted from Γ by 0.5 and 0.5 of a step, Gaussian smearing of 0.01 eV and a dipole correction. Each gas is one molecule in a box, at the same cutoff. Structures were converged on r²SCAN+rVV10's own forces, to 0.03 eV/Å unless a doubt says otherwise, by our optimiser, in which a learned potential only chooses the next point. Each energy is then a single point with a search for lower electronic states, magnetic ones included. The values in HSE06-D3(BJ), rev-vdW-DF2 and RPBE are such single points on r²SCAN+rVV10's structures, and not those methods' own minima or saddles. RPBE has no dispersion term, so can put a state that dispersion binds, as it does a large adsorbed molecule, far too high.", "search": "Paths were searched with the potential PET-MAD (PET-MAD-S 1.6, learned from r²SCAN without spin), with D3(BJ) added. From 2 choices of reacting atoms it relaxed 112 poses with the bonds half made, tried to climb from 18 of them to saddles, and drove the bonds from 26 other starts, and found 2 paths, repeats included. 2 of the lowest paths were then tried in DFT. The record gives one that runs downhill from the gas if there is one, and otherwise the lowest, preferring those without side reactions. Each saddle has a negative curvature in DFT, and was followed down on both sides. A lower path, or another reaction altogether, may exist. Any barrier between the gas and the path's start wasn't searched for in DFT. Beside those counts, a second search from 40 new starts, with another learned potential, offered DFT no further path. Paths that begin after some other reaction were refused. That was so for 4 of the first search's tries, so another reaction may come first. The lowest product was also sought by a second search, from new starts. Products with no other broken bond were also sought from every side of the bond. In a further try DFT led the etchant to the bond along 1 open line, which PET-MAD had helped to choose. On a line, one of the etchant's atoms was held near points 0.2 Å apart while the rest relaxed roughly, and was then let go. Saddles were sought freely from the humps of any line that ended as asked. Of 1 start, none gave the step's new bonds with no other change, and 1 took the etchant to another atom or bond.", "zero_point_terms": "They are harmonic, from the vibrations of 16 atoms at and around the reacting bonds, with all the others held.", "warnings": "The optimiser's points go through the program's interface for dynamics, which can warn of a trajectory's energy whenever the search jumps to an unrelated structure. A real change of electronic state at a given structure shows against its single point, and is then listed as a doubt."}, "known_errors": ["Where 17 saddles from the same search were set against experiments, mostly for small molecules on silicon and metals, r²SCAN+rVV10's energy from the gas was off by 0.38 eV on average (70% of their mean size), and too low in 16. Against seven measured activation energies of eliminations from silanes, halodisilanes and germanes in the gas, r²SCAN+rVV10 with zero-point terms was off by 0.18 eV on average (8%), and missed our mark on the changes between like reactions (0.28 eV off, or about 100% of their mean size). On those molecules ωB97M-V (7%) and CCSD(T) (5%) met our marks. The highest step of one atom's removal didn't predict the measured activation energies of eight whole etches of Si and SiO₂, and missed our mark. Three of those, all by halogens or their atoms, had a stage for which no path to a stable product was found, and the other five were off by 0.8 eV on average (about 80%).", "In a random 44 steps with a whole barrier, a harder search from another seed moved that by a mean 0.04 eV (3%), and lowered no highest saddle by over 0.05 eV, but in two it found only a barrier 0.3 or 0.5 eV (5 or 48%) higher. Of eight with a partial or stray path, it lowered one by 1.05 eV (75% of those barriers' mean). Of 11 with no barrier, it gave a saddle in one. ", "Energies are electronic ones, extrapolated to no smearing, with no zero-point, thermal or entropy terms and no spin–orbit coupling. They hold for this slab and coverage, and the slab's size wasn't varied for this case."], "doubts": ["In this step both of the molecule's halves form new bonds. A step in which one atom is taken and the rest escapes as a radical wasn't searched, and may be easier.", "The alloy is one random arrangement, with each layer half Ge and every dimer Si–Ge, whereas Ge gathers at a real face.", "Some of these results are doubtful; see the notes after them."], "reacting_bonds": {"mechanism_searched": "The reacting Ge atom gains OH, and the Ge atom from which it parts gains OH.", "site_and_mechanism": "directly", "bonds_to_form": ["Ge52–O81", "Ge44–O82"], "bonds_to_break": ["O81–O82", "Ge52–Ge44"]}, "outcome": "Three saddles were found on the path. The etchant first binds elsewhere (Si55–O82), so the path includes its moves there and back.", "values": [{"quantity": "barrier, from where the etchant first binds, with further reactions", "definition": "The energy of saddle 3 less that of intermediate 1. It's the path's largest rise from a minimum to a later saddle. It isn't that of the equation as written, since other bonds have changed too (in intermediate 1, Si47–O82, Si55–O82 and O81–H84 formed, and O82–H84 parted).", "eV": {"r²SCAN+rVV10": 3.83, "HSE06-D3(BJ)": 4.2, "rev-vdW-DF2": 3.22, "RPBE": 3.15}, "agreement": "The slab's 3 methods with dispersion span 0.98 eV, or 26% of r²SCAN+rVV10's value.", "zero_point_term_to_add_eV": {"r²SCAN+rVV10": -0.1}}, {"quantity": "saddle's energy from the gas", "definition": "The energy of saddle 1 less that of the reactants apart. It's negative where the saddle lies below the gas's level.", "eV": {"r²SCAN+rVV10": 0.32, "HSE06-D3(BJ)": 0.79, "rev-vdW-DF2": 0.2, "RPBE": 0.83}, "agreement": "The slab's 3 methods with dispersion agree on the sign, and span 0.59 eV, or 184% of r²SCAN+rVV10's value. RPBE, without dispersion, has the same sign as r²SCAN+rVV10.", "zero_point_term_to_add_eV": {"r²SCAN+rVV10": -0.03}}, {"quantity": "reverse barrier, for a part of the step, with further reactions", "definition": "The energy of saddle 1 less that of intermediate 1. It's the largest such rise on the way back from the path's end. It isn't that of the equation as written, since other bonds have changed too (in intermediate 1, Si47–O82, Si55–O82 and O81–H84 formed, and O82–H84 parted).", "eV": {"r²SCAN+rVV10": 5.41, "HSE06-D3(BJ)": 5.7, "rev-vdW-DF2": 4.96, "RPBE": 4.9}, "agreement": "The slab's 3 methods with dispersion span 0.74 eV, or 14% of r²SCAN+rVV10's value.", "zero_point_term_to_add_eV": {"r²SCAN+rVV10": -0.07}}, {"quantity": "adsorption energy", "definition": "The energy of the path's start less that of the reactants apart. It's negative where the gas binds, before it reacts. Only places near the reacting sites were searched.", "eV": {"r²SCAN+rVV10": -0.3, "HSE06-D3(BJ)": -0.27, "rev-vdW-DF2": -0.27, "RPBE": 0.11}, "agreement": "The slab's 3 methods with dispersion agree on the sign, and span 0.03 eV, or 10% of r²SCAN+rVV10's value. RPBE, without dispersion, has the opposite sign to r²SCAN+rVV10.", "zero_point_term_to_add_eV": {"r²SCAN+rVV10": 0.03}}, {"quantity": "reaction energy", "definition": "The energy of the path's end less that of the reactants apart. It's negative where the step releases energy. The product is the minimum in which this path ends, and may not be the lowest.", "eV": {"r²SCAN+rVV10": -2.81, "HSE06-D3(BJ)": -2.58, "rev-vdW-DF2": -2.63, "RPBE": -2.03}, "agreement": "The slab's 3 methods with dispersion agree on the sign, and span 0.23 eV, or 8% of r²SCAN+rVV10's value. RPBE, without dispersion, has the same sign as r²SCAN+rVV10.", "zero_point_term_to_add_eV": {"r²SCAN+rVV10": 0.04}}, {"quantity": "reaction energy to the lowest product found", "definition": "The same equation's energy, to the lowest product of a separate search over sites and conformers, which a learned potential proposed and DFT relaxed. No path to that product was calculated. This case's series take this value. Its route or site: directly. In it Ge45 is bonded to O82, Si40, Si53 and Si37; Ge52 is bonded to H76, O81, Si49 and Ge44; O81 is bonded to H83 and Ge52; O82 is bonded to H84 and Ge45.", "eV": {"r²SCAN+rVV10": -2.92, "HSE06-D3(BJ)": -2.71, "rev-vdW-DF2": -2.77, "RPBE": -2.17}, "agreement": "The slab's 3 methods with dispersion agree on the sign, and span 0.21 eV, or 7% of r²SCAN+rVV10's value. RPBE, without dispersion, has the same sign as r²SCAN+rVV10."}], "notes": ["Where two minima follow each other on the path, the saddle between them wasn't located. They can differ in conformation or in bonding.", "HSE06-D3(BJ)'s values are less sure, since the program warned of saddle 2 and saddle 3 (gap may close)."], "states": {"about": "All of these are r²SCAN+rVV10's, unless a key names another method. An atom's number is its place in the cell, and a bonded neighbour is any atom within about 1.3 times the sum of the covalent radii, which at a saddle can be a mere contact. Energies count from the surface before the step, with any arriving gas far away. An imaginary wavenumber is from DFT's curvature along a direction that the optimiser's model gave, so its size is a lower limit. Stiff vibrations are the harmonic ones above 1300 cm⁻¹, of the atoms around the reacting bonds alone. Bader's charges are left out where their basins were doubtful, and on a slab with covalent bonds between like atoms, where their signs can mislead. Löwdin's are on another scale, and are too positive by the electrons that their orbitals miss, as their mean shows. A slab's gap and edges are those of the whole thin slab at its k-points, surface states and underside included, so they aren't the material's own. Those points omit Γ, so they can overstate even the slab's gap, and serve only to compare states. Where a molecule has no bound empty level, its LUMO is a state of its box. The dipole is the whole cell's, and is positive where its positive end is on top.", "in_order": [{"state": "the surface before the step", "is": "a minimum", "lengths_Å": {"Ge52–Ge44": 2.44}, "stiff_vibrations_per_cm": [2055, 2159, 2161], "bonded_neighbours_Å": {"Ge44": "Si51 2.39, Ge36 2.43, Ge52 2.44, Ge39 2.46", "Ge52": "H76 1.54, Ge44 2.44, Ge45 2.45, Si49 2.45"}, "loewdin_charges_e": {"Ge44": -0.01, "Ge52": 0.08, "mean of all atoms": 0.03}, "gap_eV": {"r²SCAN+rVV10": 1.68, "HSE06-D3(BJ)": 2.07}, "band_edges_from_the_vacuum_eV": {"r²SCAN+rVV10": {"highest_filled": -5.06, "lowest_empty": -3.38}, "HSE06-D3(BJ)": {"highest_filled": -5.27, "lowest_empty": -3.2}}, "dipole_e_Å": 0.01}, {"state": "the arriving gas", "is": "a molecule of H₂O₂", "lengths_Å": {"O81–O82": 1.45}, "stiff_vibrations_per_cm": [1335, 1441, 3755, 3759], "bonded_neighbours_Å": {"O81": "H83 0.97, O82 1.45", "O82": "H84 0.97, O81 1.45"}, "loewdin_charges_e": {"O81": -0.36, "O82": -0.36, "mean of all atoms": 0.04}, "homo_lumo_gap_eV": {"r²SCAN+rVV10": 5.96, "HSE06-D3(BJ)": 7.36}}, {"state": "the path's start", "is": "a minimum", "energy_eV": -0.3, "lengths_Å": {"Ge52–O81": 4.67, "Ge44–O82": 3.24, "O81–O82": 1.45, "Ge52–Ge44": 2.44}, "stiff_vibrations_per_cm": [1360, 1425, 2068, 2157, 2181, 3623, 3678], "bonded_neighbours_Å": {"Ge44": "Si51 2.39, Ge36 2.43, Ge52 2.44, Ge39 2.46", "Ge52": "H76 1.54, Ge44 2.44, Ge45 2.45, Si49 2.45", "O81": "H83 0.97, O82 1.45", "O82": "H84 0.97, O81 1.45"}, "loewdin_charges_e": {"Ge44": 0.01, "Ge52": 0.08, "O81": -0.34, "O82": -0.35, "mean of all atoms": 0.03}, "gap_eV": {"r²SCAN+rVV10": 1.67, "HSE06-D3(BJ)": 2.06}, "dipole_e_Å": -0.05}, {"state": "saddle 1", "is": "a saddle", "energy_eV": 0.32, "lengths_Å": {"Ge52–O81": 3.63, "Ge44–O82": 3.35, "O81–O82": 1.74, "Ge52–Ge44": 2.43}, "angles_deg": {"O82–O81–Ge52": 83, "Ge44–Ge52–O81": 59, "O81–O82–Ge44": 68, "Ge52–Ge44–O82": 81}, "imaginary_wavenumber_per_cm": 385, "stiff_vibrations_per_cm": [2075, 2157, 2160, 3698, 3709], "bonded_neighbours_Å": {"Ge44": "Si51 2.39, Ge36 2.43, Ge52 2.43, Ge39 2.47", "Ge52": "H76 1.53, Ge44 2.43, Ge45 2.45, Si49 2.45", "O81": "H83 0.97", "O82": "H84 0.97, Si47 1.99"}, "loewdin_charges_e": {"Ge44": 0.03, "Ge52": 0.1, "O81": -0.47, "O82": -0.44, "mean of all atoms": 0.03}, "gap_eV": {"r²SCAN+rVV10": 0.68, "HSE06-D3(BJ)": 0.97}, "dipole_e_Å": 0.03, "other_bonds_since_the_reactants": "Si47–O82 formed"}, {"state": "intermediate 1", "is": "a minimum", "energy_eV": -5.09, "lengths_Å": {"Ge52–O81": 3.57, "Ge44–O82": 4.34, "O81–O82": 2.84, "Ge52–Ge44": 2.43}, "stiff_vibrations_per_cm": [1634, 2088, 2159, 2177, 3679, 3862], "bonded_neighbours_Å": {"Ge44": "Si51 2.38, Ge52 2.43, Ge36 2.44, Ge39 2.45", "Ge52": "H76 1.53, Ge44 2.43, Ge45 2.45, Si49 2.45", "O81": "H83 0.96, H84 0.97", "O82": "Si55 1.65, Si47 1.66"}, "loewdin_charges_e": {"Ge44": 0.03, "Ge52": 0.1, "O81": -0.72, "O82": -0.78, "mean of all atoms": 0.03}, "gap_eV": {"r²SCAN+rVV10": 1.76, "HSE06-D3(BJ)": 2.16}, "dipole_e_Å": 0.03, "other_bonds_since_the_reactants": "Si47–O82, Si55–O82 and O81–H84 formed, and Si47–Si55 and O82–H84 parted"}, {"state": "intermediate 2", "is": "a minimum", "energy_eV": -3.17, "lengths_Å": {"Ge52–O81": 4.01, "Ge44–O82": 3.01, "O81–O82": 3.28, "Ge52–Ge44": 2.43}, "other_bonds_since_the_reactants": "Si43–H75, Si47–O82 and Si51–O81 formed, and Si43–Si51 parted"}, {"state": "saddle 2", "is": "a saddle", "energy_eV": -1.85, "lengths_Å": {"Ge52–O81": 1.95, "Ge44–O82": 2.98, "O81–O82": 3.75, "Ge52–Ge44": 2.49}, "angles_deg": {"O82–O81–Ge52": 72, "Ge44–Ge52–O81": 82, "O81–O82–Ge44": 50, "Ge52–Ge44–O82": 83}, "imaginary_wavenumber_per_cm": 148, "stiff_vibrations_per_cm": [2045, 2157, 2167, 3787, 3803], "bonded_neighbours_Å": {"Ge44": "Ge36 2.44, Ge39 2.48, Ge52 2.49, Si51 2.44", "Ge52": "H76 1.54, O81 1.95, Si49 2.43, Ge44 2.49, Ge45 2.92", "O81": "H83 0.96, Ge52 1.95", "O82": "H84 0.96, Si47 1.70"}, "loewdin_charges_e": {"Ge44": 0.05, "Ge52": 0.4, "O81": -0.73, "O82": -0.75, "mean of all atoms": 0.03}, "gap_eV": {"r²SCAN+rVV10": 0.32, "HSE06-D3(BJ)": 0.35}, "dipole_e_Å": 0.14, "other_bonds_since_the_reactants": "Si47–O82 formed, and Ge38–Si47 parted"}, {"state": "intermediate 3", "is": "a minimum", "energy_eV": -2.68, "lengths_Å": {"Ge52–O81": 1.77, "Ge44–O82": 3.16, "O81–O82": 3.19, "Ge52–Ge44": 2.41}, "other_bonds_since_the_reactants": "Ge45–H76 and Si47–O82 formed, and Ge45–Ge52 parted"}, {"state": "intermediate 4", "is": "a minimum", "energy_eV": -2.59, "lengths_Å": {"Ge52–O81": 1.78, "Ge44–O82": 3.01, "O81–O82": 3.32, "Ge52–Ge44": 2.42}, "other_bonds_since_the_reactants": "Ge45–H76 and Si47–O82 formed, and Ge45–Ge52 parted"}, {"state": "saddle 3", "is": "a saddle", "energy_eV": -1.26, "lengths_Å": {"Ge52–O81": 1.86, "Ge44–O82": 1.98, "O81–O82": 3.57, "Ge52–Ge44": 2.54}, "angles_deg": {"O82–O81–Ge52": 68, "Ge44–Ge52–O81": 85, "O81–O82–Ge44": 58, "Ge52–Ge44–O82": 95}, "imaginary_wavenumber_per_cm": 180, "stiff_vibrations_per_cm": [2013, 2144, 2173, 3729, 3800], "bonded_neighbours_Å": {"Ge44": "O82 1.98, Si51 2.45, Ge39 2.51, Ge52 2.54, Ge36 2.79", "Ge52": "H76 1.54, O81 1.86, Si49 2.42, Ge44 2.54, Ge45 3.05", "O81": "H83 0.96, Ge52 1.86", "O82": "H84 0.97, Ge44 1.98"}, "loewdin_charges_e": {"Ge44": 0.31, "Ge52": 0.46, "O81": -0.76, "O82": -0.71, "mean of all atoms": 0.03}, "gap_eV": {"r²SCAN+rVV10": 0.29, "HSE06-D3(BJ)": 0.34}, "dipole_e_Å": 0.09}, {"state": "the path's end", "is": "a minimum", "energy_eV": -2.81, "lengths_Å": {"Ge52–O81": 1.84, "Ge44–O82": 1.8, "O81–O82": 2.59, "Ge52–Ge44": 3.88}, "stiff_vibrations_per_cm": [2011, 2149, 2167, 3392, 3832], "bonded_neighbours_Å": {"Ge44": "O82 1.80, Si51 2.40, Ge39 2.40, Ge36 2.49", "Ge52": "H76 1.55, O81 1.84, Si49 2.40, Ge45 2.54", "O81": "H83 0.96, Ge52 1.84", "O82": "H84 0.98, Ge44 1.80"}, "loewdin_charges_e": {"Ge44": 0.45, "Ge52": 0.53, "O81": -0.71, "O82": -0.73, "mean of all atoms": 0.03}, "gap_eV": {"r²SCAN+rVV10": 1.77, "HSE06-D3(BJ)": 2.17}, "dipole_e_Å": 0.17}]}, "structures": {"about": "Positions in Å of the reacting groups and the atoms that hold them, with the vacuum along +z. The minima and saddles are r²SCAN+rVV10's. The slab is periodic in its plane, so two bonded atoms may be printed a cell apart.", "the path's start": "Ge36 5.54 2.77 12.37; Ge39 8.33 0.00 12.65; Ge44 6.82 1.44 13.95; Ge45 9.63 4.23 13.85; Si47 9.78 -1.46 13.92; Si49 6.06 5.08 15.11; Si51 5.00 0.46 15.13; Ge52 7.77 3.33 15.17; H76 8.19 3.01 16.61; O81 7.89 -0.58 17.74; O82 8.29 0.03 16.48; H83 7.92 -1.51 17.49; H84 9.21 0.25 16.67", "saddle 1": "Ge36 5.54 2.77 12.36; Ge39 8.33 -0.02 12.66; Ge44 6.81 1.43 13.94; Ge45 9.62 4.21 13.85; Si47 9.70 -1.37 14.15; Si49 6.06 5.06 15.11; Si51 4.96 0.47 15.11; Ge52 7.77 3.30 15.17; H76 8.18 2.97 16.61; O81 7.69 -0.04 16.59; O82 9.15 -0.22 15.67; H83 7.46 -0.98 16.59; H84 9.71 -0.33 16.45", "saddle 2": "Ge36 5.53 2.79 12.35; Ge39 8.42 -0.07 12.62; Ge44 6.87 1.42 13.85; Ge45 9.59 4.16 13.86; Si47 9.47 -1.15 14.56; Si49 5.99 5.16 15.15; Si51 5.07 0.60 15.27; Ge52 7.38 3.20 15.51; H76 8.40 3.18 16.67; O81 5.95 2.32 16.49; O82 8.56 -0.23 15.66; H83 6.17 2.11 17.41; H84 8.72 -0.45 16.59", "saddle 3": "Ge36 5.61 2.74 12.46; Ge39 8.34 0.01 12.52; Ge44 7.09 1.25 14.31; Ge45 9.61 4.19 13.86; Si47 9.65 -1.30 14.10; Si49 5.95 5.22 15.16; Si51 4.97 0.42 15.21; Ge52 7.36 3.33 15.73; H76 8.53 3.56 16.71; O81 6.16 2.49 16.89; O82 8.37 0.16 15.34; H83 6.18 2.90 17.76; H84 8.26 0.16 16.31", "the path's end": "Ge36 5.67 2.80 12.48; Ge39 8.33 -0.15 12.46; Ge44 6.89 1.14 13.88; Ge45 9.54 4.29 14.02; Si47 9.80 -1.44 13.84; Si49 5.83 5.43 15.18; Si51 4.97 0.42 15.13; Ge52 7.83 4.32 15.90; H76 8.48 5.24 16.96; O81 7.40 2.87 16.94; O82 8.30 1.50 14.94; H83 7.84 2.95 17.80; H84 8.02 1.78 15.83"}, "notes_on_the_results": {"doubts": ["Intermediate 2 lies 1.92 eV above intermediate 1. No path up to it was converged, so a higher saddle may lie there.", "By intermediate 1, Si47–O82, Si55–O82 and O81–H84 formed, and Si47–Si55 and O82–H84 parted too. The equation doesn't show that, and the energies include it.", "By intermediate 2, Si43–Si51 parted too. The equation doesn't show that, and the energies include it.", "By intermediate 3, Ge45–Ge52 parted too. The equation doesn't show that, and the energies include it.", "The single point of saddle 1 has a force of 0.12 eV/Å, where the run that made its structure had 0.01."]}, "run_times": ["search for the step's paths with the learned potential PET-MAD and D3(BJ) (84 atoms): 6,099 s on 16 vCPUs (AMD EPYC).", "starts for a second search with the learned potential PET-MAD and D3(BJ) (84 atoms): 283 s on 8 vCPUs (AMD EPYC).", "searches for saddles and their ends with a learned potential, and not DFT (84 atoms): 174 s on one shared H100.", "r²SCAN+rVV10 relaxation, with the learned potential PET-MAD choosing the steps, 12 runs (80 to 84 atoms): 47 to 212 s each on 16 vCPUs (AMD EPYC, Intel Xeon).", "r²SCAN+rVV10 single point, with a search for lower electronic states, 21 runs (80 to 84 atoms): 72 to 645 s each on 16 vCPUs (AMD EPYC, Intel Xeon).", "r²SCAN+rVV10 relaxation of a molecule in the DFT code, with the learned potential PET-MAD choosing the steps (4 atoms): 34 s on 8 vCPUs (Intel Xeon).", "r²SCAN+rVV10 single point of a molecule in the DFT code, with a search for lower electronic states (4 atoms): 22 s on 8 vCPUs (AMD EPYC).", "r²SCAN+rVV10 search for saddles and their ends in the DFT code, with the learned potential PET-MAD choosing the steps (84 atoms): 2,765 s on 16 vCPUs (Intel Xeon).", "search for the lowest product with the learned potential PET-MAD and D3(BJ) (84 atoms): 294 s on 16 vCPUs (Intel Xeon).", "first guesses at the step's saddles with the learned potential PET-MAD and D3(BJ) (84 atoms): 256 s on 16 vCPUs (AMD EPYC).", "relaxations with a learned potential, and not DFT (84 atoms): 35 s on one shared H100.", "checks of the proposed structures with the learned potential PET-MAD and D3(BJ) (84 atoms): 14 s on 8 vCPUs (AMD EPYC).", "rev-vdW-DF2 single point, with a search for lower electronic states, 2 runs (80 to 84 atoms): 77 to 89 s each on 16 vCPUs (AMD EPYC, Intel Xeon).", "RPBE single point, with a search for lower electronic states, 2 runs (80 to 84 atoms): 47 to 66 s each on 16 vCPUs (AMD EPYC).", "HSE06-D3(BJ) single point, with a search for lower electronic states, 2 runs (80 to 84 atoms): 16 to 17 s each on one H200.", "ωB97M-V single point, with a search for lower electronic states (84 atoms): 39 s on one H200.", "rev-vdW-DF2 single point of a molecule in the DFT code, with a search for lower electronic states (4 atoms): 14 s on 8 vCPUs (AMD EPYC).", "RPBE single point of a molecule in the DFT code, with a search for lower electronic states (4 atoms): 11 s on 8 vCPUs (AMD EPYC).", "HSE06-D3(BJ) single point of a molecule in the DFT code, with a search for lower electronic states (4 atoms): 21 s on 8 vCPUs (AMD EPYC).", "rev-vdW-DF2 single points on 6 structures in the DFT code, with a search for lower electronic states (84 atoms): 626 s on 16 vCPUs (AMD EPYC).", "RPBE single points on 6 structures in the DFT code, with a search for lower electronic states (84 atoms): 313 s on 16 vCPUs (AMD EPYC).", "HSE06-D3(BJ) single points on 6 structures in the DFT code, with a search for lower electronic states (84 atoms): 108 s on one H200.", "r²SCAN+rVV10 force constants by finite differences in the DFT code, 7 runs (80 to 84 atoms): 1,240 to 2,430 s each on 16 vCPUs (AMD EPYC 9755, Intel Xeon 6975P-C).", "r²SCAN+rVV10 force constants by finite differences in the DFT code (4 atoms): 80 s on 8 vCPUs (AMD EPYC).", "search for open lines to the bond with the learned potential PET-MAD and D3(BJ) (84 atoms): 521 s on 16 vCPUs (Intel Xeon).", "r²SCAN+rVV10 search for a direct attack in the DFT code, with the learned potential PET-MAD choosing the steps (84 atoms): 596 s on 16 vCPUs (AMD EPYC).", "search for an intact product with the learned potential PET-MAD and D3(BJ) (84 atoms): 653 s on 16 vCPUs (AMD EPYC)."]}